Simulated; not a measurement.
{"formula": "LaIr3Ge2", "space_group": "P6/mmm", "property": "surface energy and work function", "of": {"face": "(1 0 -1 0)", "termination": "half a plane of LaIr, with Ge at 1.64 Å beneath it as cut"}, "method": {"name": "r²SCAN on a slab", "program": "dft", "known_error": "In our r²SCAN tests, work functions were 0.2 eV too low on average and up to 0.7 (37 faces of 16 crystals), and five elements' mean surface energies within 21% of measurement; compounds' are untested."}, "notes": ["The surface stress is rough: in our test on one face of a metal, it went from 0.8 to 1.9 N/m with the mesh and the thickness.", "The cut leaves half of one plane on each side, and a face that ends in a whole plane can have very different values.", "The slab is bare and stoichiometric. A learned potential (PET-OMat) chose its cut and starting positions, from which r²SCAN relaxed it. A reconstruction may have been missed, and no other thickness was tried.", "The values leave out spin–orbit coupling."], "structure": {"cell": {"a": 5.685, "c": 3.794}, "sites": [["La", "1a", 0, 0, 0], ["Ir", "3g", 0.5, 0, 0.5], ["Ge", "2c", "1/3", "2/3", 0]], "relaxed_in": "r²SCAN", "starting_structure": "a calculated one from the Materials Project", "slab": {"atoms": 36, "thickness_A": 14.8, "surface_cell": {"a": 5.69, "b": 7.59, "gamma": 90.0}}}, "values": {"surface_energy_J_per_m2": 1.81, "work_function_eV": 3.33, "tensile_surface_stress_averaged_over_directions_N_per_m": 2.2, "outer_atoms_move_out_from_slab_middle_A": {"La": -0.37, "Ir": -0.3}}, "ground_state": {"method": "r²SCAN", "program": "dft", "energy_above_hull_meV_per_atom": 9, "magnetic_order": "none"}, "notes_on_the_results": {"notes": ["The cut breaks 27.8 La–Ir (3.42 Å), 13.9 La–Ge (3.28 Å), 9.3 Ir–Ge (2.51 Å), 9.3 Ir–Ir (2.84 Å) and 4.6 La–La (3.79 Å) bonds per nm², for the two new faces together.", "Another cut of this face gives 1.94 J/m², as the mean of its two sides.", "Another cut of this face gives 1.76 J/m²."]}, "run_times": {"this_property": ["The learned potential PET-OMat, first guess at the structure, which DFT may not use (6 atoms): 9 s on 4 vCPUs (Intel Xeon).", "The learned potential PET-OMat, screening and relaxations of candidate slabs, 4 runs (at most 112 atoms): from 40 s (1 face) to 2.0 min (11 faces) on 16 vCPUs, summing to 4.3 min.", "r²SCAN relaxation in a fixed cell, 6 runs (cell with vacuum): from 35 s (18 atoms, 70 k-points, 5 steps) to 2.4 min (60 atoms, 18 k-points, 6 steps) on 16 vCPUs (AMD EPYC), summing to 8.1 min.", "r²SCAN single point, 8 runs: from 25 s (12 atoms, 1,080 k-points) to 2.7 min (60 atoms, 32 k-points, cell with vacuum) on 16 vCPUs (AMD EPYC), summing to 10 min.", "r²SCAN single point, 3 runs: from 47 s (6 atoms, 2,100 k-points) to 11 min (12 atoms, 928 k-points) on 4 vCPUs, summing to 13 min.", "Together these used 6.9 vCPU-hours.", "These runs were for 6 cuts of its faces together."]}}